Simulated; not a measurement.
{"formula": "TaSi2", "space_group": "P6_422", "property": "core-level binding energy in X-ray photoemission", "of": {"line": "Ta 4f7/2"}, "method": {"name": "HSE06 without the valence electrons' spin–orbit coupling, with a core electron lifted to the Fermi level on one atom in a supercell of 54 atoms, and the valence electrons relaxed (ΔSCF)", "program": "dft", "known_error": "In our tests without moments, this calculation in HSE06 put 15 measured lines of elements past Ti too low by 0.4 to 2.8 eV, so only differences between one element's crystals should be set against measurements."}, "notes": ["By the DFT code's own estimate, its PAW data for the atom with the hole could move these energies by up to 0.25 eV.", "The energies are the calculation's own, with no measured line to set their scale. In the supercell, the DFT code's search for a lower state of the electrons was off. Satellites, vibrations and surfaces are left out."], "structure": {"cell": {"a": 4.779, "c": 6.555}, "sites": [["Ta", "3c", 0.5, 0, 0], ["Si", "6i", 0.1583, 0.3166, 0]], "relaxed_in": "r²SCAN", "starting_structure": "a measured one from the Crystallography Open Database"}, "values": {"binding_energy_from_the_fermi_level_eV": 22.21, "counted_from": "the Fermi level"}, "ground_state": {"method": "r²SCAN", "program": "dft", "energy_above_hull_meV_per_atom": 0, "magnetic_order": "none"}, "notes_on_the_results": {"notes": ["The same calculation in plain r²SCAN gives 22.86 eV. Part of that difference is the core's own, and alike in all of the element's crystals."]}, "run_times": {"this_property": ["HSE06 single point (9 atoms, 288 k-points): 39 s on 16 vCPUs (AMD EPYC).", "HSE06 ΔSCF core-level binding energy from a ground state and a spin-polarised core-hole run (54 atoms, 48 k-points): 23 min on 32 vCPUs (Intel Xeon).", "r²SCAN single point (9 atoms, 288 k-points): 4 s on 4 vCPUs (AMD EPYC).", "r²SCAN ΔSCF core-level binding energy from a ground state and a spin-polarised core-hole run (54 atoms, 48 k-points): 62 s on 16 vCPUs (AMD EPYC).", "Together these used 13 vCPU-hours."]}}